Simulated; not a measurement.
{"formula": "Tm3PbC", "space_group": "Pm-3m", "property": "Bader charges", "method": {"name": "r²SCAN, with Bader's analysis of the density", "program": "our DFT code", "known_error": "In our tests on ten compounds of lanthanides with 4f in the core, our DFT code's charge on the lanthanide was 0.03 to 0.08 e higher than VASP's, and no other element's differed by more."}, "notes": ["A Bader charge is not an oxidation state: in a salt it's usually smaller, and in an alloy it also counts how the atoms share the space.", "Our own script averages the atoms' charges, and gives any maximum of the density on a bond between two like atoms of a non-metal or metalloid to those atoms.", "Electrons between the atoms, as in an electride, count as an atom's unless the density has a maximum there.", "The values leave out spin–orbit coupling.", "The remaining notes are on the crystal's structure and ground state.", "Tm is calculated as trivalent, with its 4f electrons held in the core, so their moment and levels are left out. Its PAW file is pslibrary's, regenerated with an added f projector that was set by agreement with VASP.", "The ground state's values with spin–orbit coupling are our DFT code's without it, plus the changes that VASP finds in r²SCAN, since our DFT code can't add it with our PAW files that hold 4f electrons in the core."], "values": {"mean_charges_e": {"Tm": 1.48, "Pb": -2.11, "C": -2.33}, "mean_basin_volumes_Å3": {"Tm": 17.0, "Pb": 42.2, "C": 17.6}}, "structure": {"cell": {"a": 4.803}, "sites": [["Tm", "3c", 0, 0.5, 0.5], ["Pb", "1a", 0, 0, 0], ["C", "1b", 0.5, 0.5, 0.5]], "relaxed_in": "r²SCAN", "starting_structure": "a calculated one from the Materials Project"}, "ground_state": {"method": "r²SCAN", "program": "our DFT code", "energy_above_hull_meV_per_atom": 0, "magnetic_order_without_4f_moments": "none"}, "run_times": {"this_property": ["Our DFT code, r²SCAN single point with Bader charges (5 atoms, 864 k-points): 9 s on 4 vCPUs (AMD EPYC)."]}}